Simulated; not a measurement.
{"material": "amorphous Ge₂₄Ga₁₂Se₆₄", "nominal_atomic_percent": {"Ga": 12.0, "Ge": 24.0, "Se": 64.0}, "how_its_cells_were_made": "A learned potential (a NEP) cooled 6 melts of about 100 atoms (starting temperature 1200 K) at 0.7 K/ps, under 0.3 GPa, and another, PET-MAD, annealed them. VASP, in r²SCAN+rVV10 without spin, then relaxed each glass's atoms and volume at 0 K. The melts were cooled under a load, which was chosen to bring six trial glasses near their measured densities. So fast a quench leaves more disorder than a real glass has, and the composition may really crystallise or unmix.", "cells": 6, "density": {"method": "The volume that VASP's r²SCAN+rVV10 gave after the learned potential's quench.", "known_error": "It was about 4% under the measured density in 32 chalcogenide glasses and films.", "g_per_cm3": 4.4}, "thermal_conductivity": {"method": "Calculated by the harmonic theory of Allen and Feldman, in r²SCAN+rVV10 without spin, by our plane-wave PAW DFT code. That relaxed each cell's atoms again at its volume, to 0.003 eV/Å, and found its force constants by perturbation theory, at 420 eV and Γ. They were interpolated to 4×4×4 wavevectors, with the long-ranged forces of the Born charges. Those forces are left out in cell 6, where the filled and empty levels at that k-point, which may be a defect's, lie within 0.5 eV, and the levels there are smeared by 0.05 eV. A mode's diffusivity sums its couplings to the others by the heat flux, and we gave that sum's delta function a Gaussian's standard deviation of 0.42 to 0.44 meV, which is four spacings of the lower half of the modes. The modes have Bose–Einstein statistics, and the structure is frozen at every temperature. Anharmonicity, the long free paths of sound waves, any electrons' heat and a film's interfaces are left out.", "known_error": "It usually reads low, and it failed its check on changes. For about 35 chalcogenide glasses and films at room temperature, it gave a median of about 0.75 of the measured value, and 0.6 to 1.15 for eight in ten. Most bulk selenides read about 0.7, as did Ge₂Sb₂Te₅, the best-measured film, while one laboratory's films and two Te-rich glasses mostly read high. It followed the changes among bulk Ge–Ga–Se glasses, but among like tellurides it did worse than assuming none. Other temperatures are unchecked, and many such glasses soften or crystallise below 600 K.", "numerical_tests": "In tests on about ten chalcogenide cells, another k-point moved the value at 300 K by up to 4%, and the recommended 500 eV by about 1% at most. Leaving out the Born charges' forces lowered it by 2 to 6%. VASP's force constants, with our own sum, gave 7% more in one cell. Twice the atoms moved GeSe₂'s by −1 ± 3%.", "at_300_k_w_per_m_k": 0.176, "its_standard_error_over_the_cells": 0.007, "by_cell_at_300_k_w_per_m_k": {"1": 0.172, "2": 0.204, "3": 0.158, "4": 0.163, "5": 0.182, "6": 0.177}, "thermal_diffusivity_at_300_k_mm2_per_s": 0.13, "by_temperature_w_per_m_k": {"100 K": 0.153, "150 K": 0.165, "200 K": 0.171, "250 K": 0.174, "300 K": 0.176, "400 K": 0.178, "500 K": 0.179, "600 K": 0.179}}, "minimum_thermal_conductivity": {"method": "Cahill and Pohl's formula, for comparison, with the speeds of sound from Voigt's averages of VASP's r²SCAN+rVV10 elastic constants. For those a learned potential proposed how the ions follow a strain.", "known_error": "It reads high. For about 35 chalcogenides, the value at 300 K was a median 1.3 times the measured one, and 1.1 to 2.1 for eight in ten. Such cells' Young's moduli average about 14% under the measured ones, so the speeds are probably a little low.", "longitudinal_and_transverse_speeds_km_per_s": [2.5, 1.39], "at_300_k_w_per_m_k": 0.31, "at_high_temperature_w_per_m_k": 0.31}, "thermodynamics": {"method": "Our harmonic sums over the same r²SCAN+rVV10 modes of our DFT code, at constant volume.", "known_error": "They weren't checked against measurements. They leave out anharmonicity, expansion, the glass transition and the configurational entropy.", "heat_capacity_j_per_g_k": {"100 K": 0.218, "150 K": 0.265, "200 K": 0.288, "250 K": 0.301, "300 K": 0.308, "400 K": 0.316, "500 K": 0.32, "600 K": 0.322}, "vibrational_entropy_at_300_k_j_per_k_and_mole_of_atoms": 39.0, "zero_point_energy_mev_per_atom": 28.5}, "vibrations": {"method": "Our sums over the same harmonic r²SCAN+rVV10 modes and Allen–Feldman diffusivities of our DFT code, with the cells pooled. A participation ratio is 1 where all atoms share a mode's energy equally.", "known_error": "They weren't checked against measurements. In four cells of various glasses, VASP's wavenumbers agreed within about 5 cm⁻¹ (root mean square). So small a cell describes the lowest band poorly, and overstates a localised mode's participation ratio.", "columns": ["per cent of the modes", "their mean diffusivity in mm²/s", "per cent of the conductivity at 300 K", "their mean participation ratio at Γ", "per cent of the infrared intensity at Γ, by the Born charges of cells 1, 2, 3, 4 and 5"], "by_wavenumber_per_cm": {"0 to 20": [1.5, 0.662, 7.9, 0.36, 0.1], "20 to 40": [6.7, 0.353, 19.2, 0.46, 0.4], "40 to 60": [9.3, 0.24, 18.2, 0.47, 1.0], "60 to 80": [11.5, 0.186, 17.4, 0.47, 2.1], "80 to 100": [10.4, 0.154, 12.9, 0.47, 2.7], "100 to 120": [7.6, 0.122, 7.5, 0.42, 2.7], "120 to 140": [5.1, 0.078, 3.2, 0.32, 1.8], "140 to 160": [3.1, 0.034, 0.8, 0.2, 2.1], "160 to 180": [3.6, 0.022, 0.6, 0.12, 4.2], "180 to 200": [6.7, 0.034, 1.7, 0.21, 7.0], "200 to 220": [5.9, 0.027, 1.2, 0.18, 7.8], "220 to 240": [4.8, 0.035, 1.2, 0.15, 15.4], "240 to 260": [5.8, 0.055, 2.3, 0.21, 21.3], "260 to 280": [6.0, 0.062, 2.7, 0.2, 13.3], "280 to 300": [5.6, 0.044, 1.7, 0.18, 9.1], "300 to 320": [5.3, 0.038, 1.4, 0.15, 7.7], "320 to 340": [1.1, 0.011, 0.1, 0.07, 1.4]}}, "dielectric_response": {"method": "Perturbation theory in r²SCAN+rVV10 by our DFT code, on one shifted k-point, with the ions' part from the harmonic modes at Γ. One soft mode can dominate that part in a cell, so these are medians over cells 1, 2, 3, 4 and 5.", "known_error": "These weren't checked against measurements, and defect levels in a quenched cell's gap can inflate them. In 99 chalcogenide cells the electronic constant was a median 6% above that of a method in VASP, and the static one 9%. In cell 5, the program warned that the k-points may be too few for this response.", "electronic_dielectric_constant": 6.35, "static_dielectric_constant": 10.7, "mean_born_charges_e": {"Ga": 2.38, "Ge": 2.4, "Se": -1.35}}, "run_times": ["r²SCAN+rVV10 relaxation, perturbation theory with a field and Allen–Feldman sums in our DFT code, 5 runs (100 atoms): 3,248 to 3,683 s each on 16 vCPUs (AMD EPYC).", "r²SCAN+rVV10 relaxation, perturbation theory and Allen–Feldman sums in our DFT code (100 atoms): 3,787 s on 16 vCPUs (AMD EPYC)."]}